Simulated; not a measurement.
{"formula": "Cs2KNaTe2", "space_group": "Ibam", "property": "orbital make-up of the electronic states", "method": {"name": "r²SCAN+rVV10, with Löwdin's projections of the states", "program": "our DFT code", "known_error": "In our tests on 61 crystals, our DFT code and VASP agreed within 0.05 eV on a centre and 1 point on a share nine times in ten, but another choice of orbitals often changes a share by 10 to 60% of itself, and typically moves a centre by 0.1 eV, or by 0.3 for an early metal's d and 0.7 for a metal's p."}, "notes": ["Our DFT code projects the states on free atoms' orbitals, made orthogonal by Löwdin's method, and our own script averages over energy, so counts and shares are approximate.", "A shell's centre is the mean energy of the middle 80% of its filled states, over all its element's atoms, and its marks are the means around their 10% and 90% points. Its count includes its share of the bonds, so a formally empty shell has one too.", "Energies are from the valence-band top, and states are counted down to −17 eV. A shell may have gaps between its marks, so its centre is a mean and needn't be a level. Weight in a distant band can pull a mark far out, and the centre too.", "The shares of the highest filled and the lowest empty state are means over any states that are degenerate with them. Those within 0.3 eV can differ, since a flatter band nearby can outweigh that state.", "The empty d shell of Cs isn't projected on, so the other atoms' shares take in part of that weight.", "These states are calculated without spin–orbit coupling, which would split Cs 5p and Te 5p.", "The remaining notes are on the crystal's structure and ground state.", "The gap in r²SCAN+rVV10 is typically 20 to 30% too narrow, by our tests.", "With spin–orbit coupling a gap in r²SCAN+rVV10 is usually too narrow, so it needn't be nearer the real one than the gap without."], "caution": "Some of these results are doubtful; see the notes after them.", "values": {"filled_shells": {"Cs 5p": {"electrons_per_atom": 6.0, "centre_eV": -8.49, "lower_mark_eV": -8.9, "upper_mark_eV": -8.3}, "K 3p": {"electrons_per_atom": 6.0, "centre_eV": -13.63, "lower_mark_eV": -13.7, "upper_mark_eV": -13.5}, "Te 5s": {"electrons_per_atom": 1.8, "centre_eV": -8.99, "lower_mark_eV": -9.3, "upper_mark_eV": -8.2}, "Te 5p": {"electrons_per_atom": 5.3, "centre_eV": -0.47, "lower_mark_eV": -1.1, "upper_mark_eV": -0.2}}, "shares_within_0.3_eV_of_the_valence_band_top_percent": {"Te 5p": 95, "the rest": 5}, "shares_within_0.3_eV_of_the_conduction_band_bottom_percent": {"Te 5s": 21, "Te 5p": 4, "the rest": 75}, "shares_of_the_highest_filled_state_percent": {"Te 5p": 97, "the rest": 3}, "shares_of_the_lowest_empty_state_percent": {"Te 5s": 23, "the rest": 77}}, "structure": {"cell": {"a": 7.736, "b": 17.406, "c": 7.64}, "sites": [["Cs", "8j", 0.2515, 0.3259, 0], ["K", "4a", 0, 0, 0.25], ["Na", "4b", 0.5, 0, 0.25], ["Te", "8j", 0.2267, 0.607, 0]], "relaxed_in": "r²SCAN+rVV10", "starting_structure": "a calculated one from the Alexandria database"}, "ground_state": {"method": "r²SCAN+rVV10", "program": "our DFT code", "energy_above_hull_meV_per_atom": 21, "magnetic_order": "none"}, "notes_on_the_results": {"notes": ["The highest energy at which Cs 5p holds most of the states is −8.15 eV, and the next band begins 6.85 eV above that. The highest energy at which K 3p holds most of the states is −13.50 eV, and the next band begins 4.05 eV above that.", "The rest of the states lies in shells that aren't named, such as most elements' outer s, or in no orbital, as between the atoms. At the conduction-band bottom it is so large that the named shells are a poor description. Most metals' empty p shells aren't projected on, so their neighbours' counts and shares take in part of that weight."]}, "run_times": {"this_property": ["Our DFT code, r²SCAN+rVV10 single point with density of states (12 atoms, 4×4×4 k-mesh, 8×8×8 k-mesh for the density of states): 26 s on 16 vCPUs (AMD EPYC)."]}}